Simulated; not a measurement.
{"material": "amorphous SiO₂/largely crystalline HfO₂ with an oxide layer of 50% Sm and 50% Sr", "family": "dipole layers between amorphous silica and largely crystalline hafnia", "design": {"dopant": "Sm", "codopant": "Sr", "share": 50}, "added_cations_1e14_per_cm2": {"Sm": 3.63, "Sr": 3.63}, "method": "Learned potentials made this structure. NEP89 quenched the two films, and PET-MAD relaxed them, and then, with every mass set to 25 u, melted the middle of the stack at 5000 K, held it at 3200 K for 4.5 ps, cooled it to 1400 K in 9 ps and then to 100 K, and relaxed it. r²SCAN in our DFT code at 500 eV (PAW, Γ point, dipole correction) then relaxed it for up to 12 steps, towards 0.12 eV/Å. Atoms tagged 0 stayed where the potentials put them, and those tagged 2 moved as one body. The undoped stacks' and crystalline oxides' values were calculated beforehand in our DFT code, with the same PAW files. A threshold shift is the vacuum step of a blank, which is the same stack with a layer of HfO₂, less this stack's. The learned potential is poor for open 4f shells, so it melted Y in place of Sm, and only the DFT relaxation tells the two apart. There Sm is trivalent, with its 4f electrons held in the core, so their levels are left out of the gap.", "check_against_measurements": "This method missed its check: for six elements, differences between mean shifts were 0.32 V off, where 0.25 was allowed and predicting no change gives 0.44. That supports a large change's direction, and not its size. The other quantities are unchecked. No measured shift was compared for Sm. Measured with Sr alone, in other stacks: the most negative of five caps of unknown dose (Kirsch et al., Applied Physics Letters, 2008), whose shifts were 0.25 to 0.6 V in size (Sivasubramani et al., VLSI Symposium 2007).", "limits": "There is no silicon channel, gate metal or fixed charge, and the layer was put at the interface by hand. The potentials have no explicit long-range electrostatics. PET-MAD's energies favour large dipoles more than r²SCAN's do, so it probably exaggerates differences between layers. The slab's free faces can set its gap. The melt's height is fixed by an assumed volume for each oxide, which the added thickness mostly repeats.", "note": "This is one small glass. Its step scatters from glass to glass by 0.6 to 1.2 V, depending on the layer, so only the mean of many is a prediction. A state's shares are as our DFT code divides it among the atoms, and another division would give other shares.", "caution": "Some of these results are doubtful; see the notes after them.", "zero_of_the_shifts": "The blank only adds HfO₂ to HfO₂, which should shift nothing, yet its vacuum step lies 0.26 ± 0.05 V from that of the stack with no layer, for an unknown cause. So the zero of these shifts is unsure by about that much, and those from the blank were mostly more negative than the measured ones.", "threshold_shift_of_all_cells_V": {"mean": -0.923, "standard_error": 0.067, "cells": 128, "mean_from_the_stack_with_no_layer": -0.659}, "r2SCAN": {"vacuum_step_hafnia_less_silica_eV": -1.13, "slab_gap_eV": 4.33, "highest_filled_state_shares": {"O": 0.95, "Si": 0.0, "Hf": 0.05, "Sm": 0.0, "Sr": 0.0}, "lowest_empty_state_shares": {"O": 0.58, "Si": 0.01, "Hf": 0.26, "Sm": 0.05, "Sr": 0.1}, "threshold_shift_V": -0.463, "largest_force_left_eV_per_angstrom": 0.104, "dopants": {"Sm": {"effective_coordination_number": 5.34, "oxygen_bond_angstrom": 2.294, "share_of_its_oxygens_on_Si": 0.26, "share_of_its_oxygens_on_Hf": 0.7}, "Sr": {"effective_coordination_number": 5.31, "oxygen_bond_angstrom": 2.531, "share_of_its_oxygens_on_Si": 0.26, "share_of_its_oxygens_on_Hf": 0.68}}, "Si_O_Si_bridges": 44, "oxygens_on_one_Si": 8, "O_O_bonds": 0}, "structure_from_the_learned_potentials": {"cell_angstrom": [10.5, 10.5, 29.0], "elements": "O O O Si O Si O Si O O O Si Si O Si O Si O O Si O O O Si Si O O O Si Si O Si O Si O Si O Si O Si O O Si O Si O O O O Si O O O O O O O O O O Si O Si O Si O O O O O Si O O O O O Hf O Hf Hf Hf Hf O O O O Hf O O Hf O O Hf O O Hf O O Hf O O O Hf O O O O Hf O Hf Hf O O O Hf O Hf O Hf O Hf O O Hf O O O O O O O O O O Hf Hf O Hf O Hf O O Hf O O O Sm Sm O Sm Sr Sr O O O Sm O Sr O O Sr O", "tags": "000101100101110000010110110111000110101010011011010010101100001101010001111121112211212122222212221121112121221222111212111222212112112122122112111111111111111111", "positions_angstrom": [[5.747, 2.725, 7.487], [1.735, 3.892, 5.519], [0.318, 4.396, 7.665], [6.361, 2.97, 8.94], [6.294, 5.914, 7.348], [4.715, 2.847, 11.45], [1.508, 3.808, 10.021], [0.259, 4.372, 6.038], [9.318, 0.576, 5.257], [6.321, 7.502, 11.843], [5.131, 6.697, 5.252], [1.612, 7.134, 13.413], [0.793, 4.933, 9.117], [0.596, 1.984, 11.716], [8.843, 1.992, 5.917], [10.344, 5.91, 5.635], [7.461, 5.685, 8.45], [9.013, 8.357, 5.897], [1.593, 8.544, 7.621], [5.909, 9.037, 11.433], [6.5, 4.325, 5.296], [5.337, 8.941, 9.924], [9.878, 10.308, 12.469], [5.953, 2.95, 5.898], [1.595, 7.808, 9.028], [5.142, 9.499, 12.764], [3.918, 0.04, 8.484], [10.112, 5.538, 10.091], [10.362, 6.94, 10.901], [4.133, 8.946, 8.866], [9.634, 3.344, 5.427], [9.035, 6.769, 6.099], [1.346, 0.962, 8.29], [1.724, 3.096, 11.482], [5.786, 1.64, 11.794], [6.416, 5.857, 5.718], [0.21, 8.088, 9.81], [2.049, 9.017, 6.138], [6.986, 1.573, 9.472], [10.226, 0.905, 8.32], [7.309, 6.426, 9.848], [4.352, 7.884, 7.59], [3.193, 3.701, 6.247], [1.781, 6.203, 8.854], [7.572, 6.507, 11.442], [0.735, 9.336, 5.281], [2.891, 8.413, 9.77], [3.18, 2.37, 11.342], [9.304, 1.963, 7.486], [7.108, 1.105, 11.009], [8.743, 6.346, 7.672], [9.842, 10.011, 7.594], [7.309, 5.248, 12.357], [4.4, 3.028, 5.334], [9.004, 7.261, 11.725], [3.531, 5.275, 6.728], [5.226, 3.448, 10.004], [1.589, 4.021, 12.79], [7.236, 1.981, 5.582], [2.794, 10.474, 6.246], [9.833, 9.723, 5.993], [7.792, 6.409, 5.144], [9.861, 1.015, 11.46], [8.397, 1.815, 11.729], [3.943, 6.858, 6.354], [9.774, 0.776, 9.856], [7.516, 4.09, 8.766], [9.518, 3.484, 14.978], [2.828, 7.73, 5.541], [3.059, 2.506, 7.369], [2.815, 0.906, 7.599], [7.206, 10.013, 11.23], [9.454, 9.442, 16.173], [0.381, 10.461, 18.484], [0.643, 7.936, 18.156], [7.687, 8.398, 14.165], [0.463, 5.594, 23.426], [4.212, 5.348, 17.997], [9.167, 4.085, 18.653], [0.598, 1.533, 19.741], [2.214, 8.258, 22.321], [7.462, 5.594, 23.426], [0.195, 2.689, 18.099], [0.15, 5.29, 18.091], [7.464, 6.847, 21.842], [8.18, 0.133, 18.555], [9.212, 8.258, 22.324], [5.73, 2.818, 20.197], [7.461, 4.123, 22.038], [5.71, 3.007, 22.328], [0.462, 9.373, 22.038], [9.211, 4.446, 23.853], [7.464, 0.342, 23.432], [7.46, 1.596, 21.85], [5.697, 0.327, 19.726], [0.463, 0.341, 23.432], [5.717, 9.695, 23.854], [2.213, 4.444, 23.856], [0.704, 4.403, 14.547], [2.184, 2.757, 20.074], [7.465, 9.375, 22.035], [5.734, 7.971, 20.108], [7.456, 6.699, 19.708], [2.218, 5.535, 19.738], [5.708, 1.639, 23.804], [7.577, 7.94, 18.053], [2.211, 6.887, 23.794], [0.462, 6.576, 19.688], [5.712, 6.89, 23.796], [3.961, 5.594, 23.424], [5.715, 4.069, 18.548], [3.959, 4.121, 22.036], [9.21, 9.693, 23.856], [9.214, 1.637, 23.804], [2.16, 9.325, 18.74], [9.239, 8.017, 20.098], [6.291, 9.703, 14.458], [2.21, 1.634, 23.807], [9.369, 9.047, 18.114], [5.71, 4.449, 23.85], [3.94, 1.395, 19.633], [5.753, 5.462, 19.997], [2.235, 0.257, 20.161], [2.21, 3.004, 22.331], [0.462, 6.846, 21.841], [3.963, 6.847, 21.841], [2.215, 9.692, 23.851], [5.68, 5.684, 15.05], [9.215, 6.888, 23.798], [7.451, 2.761, 18.15], [2.194, 8.004, 20.263], [0.462, 1.594, 21.849], [9.148, 5.422, 20.128], [3.716, 7.948, 18.203], [9.21, 3.006, 22.33], [3.968, 6.591, 19.697], [3.96, 1.595, 21.849], [5.715, 8.258, 22.322], [7.5, 5.264, 18.075], [3.965, 0.342, 23.432], [3.967, 9.374, 22.038], [9.209, 2.559, 20.193], [7.336, 1.466, 19.742], [0.462, 4.121, 22.039], [4.142, 2.772, 18.165], [1.15, 6.882, 11.855], [5.576, 9.241, 18.19], [2.186, 4.05, 18.058], [3.67, 0.032, 18.098], [9.815, 8.931, 14.046], [7.315, 3.141, 13.669], [3.664, 6.691, 16.041], [1.45, 8.622, 13.931], [7.12, 0.93, 14.843], [4.902, 3.832, 12.676], [5.098, 5.882, 13.099], [5.536, 8.808, 16.019], [8.969, 1.414, 16.396], [0.365, 6.346, 14.25], [2.045, 4.472, 15.928], [7.543, 6.716, 15.926], [3.077, 6.528, 13.652]]}, "structure_after_r2SCAN": {"cell_angstrom": [10.5, 10.5, 29.0], "elements": "O O O Si O Si O Si O O O Si Si O Si O Si O O Si O O O Si Si O O O Si Si O Si O Si O Si O Si O Si O O Si O Si O O O O Si O O O O O O O O O O Si O Si O Si O O O O O Si O O O O O Hf O Hf Hf Hf Hf O O O O Hf O O Hf O O Hf O O Hf O O Hf O O O Hf O O O O Hf O Hf Hf O O O Hf O Hf O Hf O Hf O O Hf O O O O O O O O O O Hf Hf O Hf O Hf O O Hf O O O Sm Sm O Sm Sr Sr O O O Sm O Sr O O Sr O", "tags": "000101100101110000010110110111000110101010011011010010101100001101010001111121112211212122222212221121112121221222111212111222212112112122122112111111111111111111", "positions_angstrom": [[5.747, 2.725, 7.487], [1.735, 3.892, 5.519], [0.318, 4.396, 7.665], [6.358, 2.974, 8.941], [6.294, 5.914, 7.348], [4.724, 2.871, 11.465], [1.515, 3.813, 9.996], [0.259, 4.372, 6.038], [9.318, 0.576, 5.257], [6.322, 7.541, 11.826], [5.131, 6.697, 5.252], [1.509, 7.226, 13.465], [0.793, 4.951, 9.117], [0.613, 1.982, 11.685], [8.843, 1.992, 5.917], [10.344, 5.91, 5.635], [7.461, 5.685, 8.45], [9.013, 8.357, 5.897], [1.593, 8.544, 7.621], [5.902, 9.064, 11.413], [6.5, 4.325, 5.296], [5.357, 8.953, 9.899], [9.886, 10.31, 12.427], [5.953, 2.95, 5.898], [1.6, 7.816, 9.029], [5.066, 9.525, 12.7], [3.918, 0.04, 8.484], [10.137, 5.564, 10.118], [10.341, 6.997, 10.897], [4.138, 8.948, 8.859], [9.634, 3.344, 5.427], [9.035, 6.769, 6.099], [1.346, 0.962, 8.29], [1.715, 3.121, 11.465], [5.791, 1.656, 11.792], [6.416, 5.857, 5.718], [0.199, 8.107, 9.772], [2.049, 9.017, 6.138], [6.981, 1.576, 9.468], [10.226, 0.905, 8.32], [7.285, 6.422, 9.843], [4.352, 7.884, 7.59], [3.193, 3.701, 6.247], [1.787, 6.213, 8.852], [7.555, 6.531, 11.435], [0.735, 9.336, 5.281], [2.901, 8.411, 9.771], [3.184, 2.418, 11.364], [9.304, 1.963, 7.486], [7.112, 1.121, 11.005], [8.743, 6.346, 7.672], [9.842, 10.011, 7.594], [7.316, 5.287, 12.372], [4.4, 3.028, 5.334], [8.968, 7.312, 11.687], [3.531, 5.275, 6.728], [5.229, 3.457, 10.01], [1.52, 4.078, 12.742], [7.236, 1.981, 5.582], [2.794, 10.474, 6.246], [9.833, 9.723, 5.993], [7.792, 6.409, 5.144], [9.865, 1.031, 11.442], [8.404, 1.832, 11.716], [3.943, 6.858, 6.354], [9.762, 0.782, 9.846], [7.516, 4.09, 8.766], [9.464, 3.541, 14.93], [2.828, 7.73, 5.541], [3.059, 2.506, 7.369], [2.815, 0.906, 7.599], [7.204, 10.033, 11.234], [9.29, 9.641, 16.29], [0.137, 10.686, 18.636], [0.45, 8.166, 18.257], [7.527, 8.473, 14.205], [0.272, 5.828, 23.523], [4.052, 5.612, 18.063], [8.972, 4.31, 18.77], [0.407, 1.77, 19.854], [2.023, 8.492, 22.418], [7.271, 5.829, 23.523], [-0.028, 2.898, 18.195], [-0.084, 5.538, 18.177], [7.272, 7.081, 21.939], [7.888, 0.31, 18.631], [9.021, 8.492, 22.421], [5.561, 3.07, 20.291], [7.27, 4.357, 22.135], [5.518, 3.241, 22.425], [0.27, 9.607, 22.135], [9.02, 4.681, 23.95], [7.273, 0.576, 23.529], [7.269, 1.83, 21.947], [5.479, 0.583, 19.872], [0.271, 0.576, 23.529], [5.526, 9.929, 23.95], [2.021, 4.679, 23.953], [0.603, 4.518, 14.474], [1.993, 2.991, 20.17], [7.274, 9.61, 22.132], [5.556, 8.207, 20.189], [7.262, 6.914, 19.815], [2.031, 5.796, 19.809], [5.516, 1.873, 23.902], [7.425, 8.105, 18.126], [2.019, 7.121, 23.891], [0.27, 6.811, 19.787], [5.521, 7.124, 23.893], [3.77, 5.828, 23.521], [5.528, 4.306, 18.637], [3.768, 4.355, 22.133], [9.019, 9.928, 23.953], [9.023, 1.871, 23.902], [1.96, 9.571, 18.834], [9.044, 8.25, 20.2], [6.152, 9.802, 14.438], [2.019, 1.869, 23.904], [9.165, 9.261, 18.232], [5.519, 4.683, 23.947], [3.736, 1.633, 19.734], [5.556, 5.696, 20.091], [2.038, 0.49, 20.261], [2.019, 3.238, 22.428], [0.271, 7.08, 21.938], [3.772, 7.081, 21.938], [2.024, 9.926, 23.948], [5.537, 5.831, 15.141], [9.024, 7.122, 23.895], [7.26, 2.967, 18.228], [2.01, 8.251, 20.354], [0.271, 1.828, 21.946], [8.958, 5.644, 20.244], [3.518, 8.202, 18.276], [9.019, 3.241, 22.427], [3.782, 6.848, 19.776], [3.768, 1.83, 21.946], [5.524, 8.492, 22.419], [7.313, 5.471, 18.181], [3.773, 0.576, 23.528], [3.776, 9.608, 22.135], [9.008, 2.778, 20.292], [7.13, 1.7, 19.842], [0.271, 4.356, 22.136], [3.992, 2.998, 18.257], [1.108, 7.041, 11.883], [5.452, 9.521, 18.234], [1.999, 4.277, 18.094], [3.447, 0.303, 18.188], [9.726, 9.032, 14.157], [7.313, 3.172, 13.623], [3.54, 6.963, 16.092], [1.443, 8.686, 14.085], [7.068, 0.984, 14.829], [4.933, 3.842, 12.699], [5.003, 5.974, 13.122], [5.345, 8.958, 15.992], [8.814, 1.604, 16.506], [0.182, 6.464, 14.202], [1.866, 4.635, 15.899], [7.399, 6.855, 16.023], [2.914, 6.512, 13.733]]}, "notes_on_the_results": {"known_limit": "Where our DFT code holds a lanthanide's 4f shell in the core, it uses pslibrary's PAW files with an added f projector. That projector was set by agreement with VASP, so a repeat in VASP isn't wholly independent. "}, "run_times": ["melt and quench of 2 cells with the learned potential PET-MAD, 64 runs (162 atoms): 2,085 to 5,682 s each on 4 vCPUs (AMD EPYC, Intel Xeon).", "r²SCAN relaxation in our DFT code, 128 runs (162 atoms): 158 to 825 s each on 16 vCPUs (AMD EPYC, Intel Xeon).", "HSE06 single point in our DFT code, 4 runs (162 atoms): 717 to 1,024 s each on 16 vCPUs (Intel Xeon)."]}